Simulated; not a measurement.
{"formula": "WMnRuAl", "space_group": "F-43m", "property": "optical response and colour of a metal", "method": {"name": "r²SCAN", "program": "dft", "known_error": "In our tests on 21 metals, its reflectance near 633 nm missed the measured one by 4 percentage points in the median, but by 19 to 28 in copper, TiN and AuAl₂, and in an earlier test by 38 in VN."}, "notes": ["The spectrum is that of independent particles, without local fields or spin–orbit coupling. The free electrons' damping isn't calculated, but taken as 0.1 eV. The transitions between bands are smeared by 0.1 eV, and their lifetimes, which would smooth peaks and dips, are left out.", "A reflectance is a flat surface's at normal incidence, and the colour is that of its mirror reflection in daylight. They and ε are means over polarisations. The film is free-standing and has that mean ε, and the sunlight is AM1.5G. The sphere is far smaller than the wavelength, and a value for a range is a mean over photon energy.", "The lowest plasmon is taken as the first energy at which ε₁ rises through zero with an ε₂ under 2, or under 5 if that zero is sharp. The strongest peak of energy loss can lie far higher. Over 8 eV ε₁ often grazes zero, so the plasmon can be many eV wide, and another zero could have counted. Its energy hasn't been tested against measurement."], "values": {"unscreened_plasma_energy_of_free_electrons_eV": 2.29, "lowest_plasmon_eV": 22.91, "interband_onset_eV": 0.49, "reflectance_percent": {"450 nm": 61, "550 nm": 62, "633 nm": 59, "650 nm": 60}, "permittivity_at_633_nm": {"ε1": 36, "ε2": 36}, "interband_ε2": {"0.5 eV": 1.0, "0.75 eV": 2.1, "1 eV": 2.6, "1.25 eV": 5.9, "1.5 eV": 18, "2 eV": 36, "3 eV": 44, "5 eV": 10}, "colour_CIELAB": {"L*": 83, "a*": -2, "b*": -1, "C*": 2}, "sunlight_absorbed_by_an_opaque_piece_percent": 43, "daylight_through_a_10_nm_film_percent": 8, "absorption_of_a_small_sphere_in_water_um2_per_um3": {"400 to 700 nm": 4.7, "700 to 1350 nm": 0.77}, "mean_interband_ε2_from_800_to_2500_nm": 5.5}, "structure": {"cell": {"a": 5.978}, "sites": [["W", "4a", 0, 0, 0], ["Mn", "4c", 0.25, 0.25, 0.25], ["Ru", "4d", 0.75, 0.75, 0.75], ["Al", "4b", 0.5, 0.5, 0.5]], "relaxed_in": "r²SCAN", "starting_structure": "a calculated one from the Open Quantum Materials Database"}, "ground_state": {"method": "r²SCAN", "program": "dft", "energy_above_hull_meV_per_atom": 134, "magnetic_order": "none"}, "notes_on_the_results": {"notes": ["The mean ε₁ first rises through zero at 0.39 eV, but with an ε₂ of 8.7 that is too damped to count as a plasmon. The lowest zero that is sharp, or has little loss, is the plasmon at 22.91 eV.", "Up to 8 eV, the mean ε₂ of the transitions between bands has local peaks of 49 at 2.4 eV and 9.4 at 6.3 eV. It first reaches 1 at 0.49 eV. A clear window, in which it stays under 1 just above the plasmon, is looked for only where the plasmon lies under 5 eV.", "The absorption of a small sphere of it in water has no strong, clear peak between 0.5 and 5 eV, but rises to 53 μm² per μm³ by 5 eV. The sphere's plasmon needs ε₁ near −3.5 and a small ε₂."]}, "run_times": {"this_property": ["r²SCAN single point with independent-particle optics (4 atoms, 10×10×10 k-mesh, 58 bands, k·p interpolation between the k-points): 23 s on 4 vCPUs (AMD EPYC)."]}}